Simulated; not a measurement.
{"formula": "Bi2MgPtO6", "space_group": "P2_1/c", "property": "Bader charges", "method": {"name": "r²SCAN, with Bader's analysis of the density", "program": "our DFT code", "known_error": "In our tests on over 100 crystals, our DFT code's and VASP's mean charges of an element differed by 0.01 e in the median, and by about 0.3 e at most, in perchlorates, where our DFT code's match a calculation with all the electrons."}, "notes": ["A Bader charge is not an oxidation state: in a salt it's usually smaller, and in an alloy it also counts how the atoms share the space.", "Our own script averages the atoms' charges, and gives any maximum of the density on a bond between two like atoms of a non-metal or metalloid to those atoms.", "The values leave out spin–orbit coupling.", "The remaining notes are on the crystal's structure and ground state.", "In our tests on compounds of Rh, Ir, Pd, Pt or Au with oxygen or a halogen, the gap in r²SCAN was typically 30 to 50% narrower than HSE06's, which may itself be too wide.", "With spin–orbit coupling a gap in r²SCAN is usually too narrow, so it needn't be nearer the real one than the gap without."], "values": {"mean_charges_e": {"Bi": 1.94, "Mg": 1.76, "Pt": 1.57, "O": -1.2}, "mean_basin_volumes_Å3": {"Bi": 17.4, "Mg": 4.7, "Pt": 12.2, "O": 12.3}}, "structure": {"cell": {"a": 5.541, "b": 5.76, "c": 9.509, "beta": 123.99}, "sites": [["Bi", "4e", 0.2332, 0.0658, 0.7281], ["Mg", "2a", 0, 0, 0], ["Pt", "2d", 0.5, 0, 0.5], ["O", "4e", 0.1632, 0.0387, 0.2563], ["O", "4e", 0.2076, 0.6806, 0.0215], ["O", "4e", 0.3447, 0.2259, 0.0615]], "relaxed_in": "r²SCAN", "starting_structure": "a calculated one from the Alexandria database"}, "ground_state": {"method": "r²SCAN", "program": "our DFT code", "energy_above_hull_meV_per_atom": 20, "magnetic_order": "none"}, "run_times": {"this_property": ["Our DFT code, r²SCAN single point with Bader charges (20 atoms, 160 k-points): 16 s on 16 vCPUs (AMD EPYC)."]}}